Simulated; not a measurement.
{"formula": "C11H12F6", "space_group": "P-1", "property": "refractive index and optical absorption", "method": {"name": "r²SCAN+rVV10 by independent particles, moved to HSE06's gap, without excitons, local fields, phonons or spin–orbit coupling", "program": "dft", "known_error": "In our tests on three crystals of molecules or rare-gas atoms the refractive index was 6 to 9% too high, partly because their relaxed cells are denser than the measured ones."}, "notes": ["Local fields, which are strong in a molecule or a molecular ion, would lower the index most along its bonds, and can halve the birefringence.", "The onsets rest on HSE06's gap, which is too narrow in such crystals, and leave out excitons, which lower a real edge and so take back much of that error, or reverse it. In our two tests, that gap lay 0.3 and 0.4 eV above the measured edge of absorption.", "Coordinates of k are in the reciprocal axes of the conventional cell.", "The remaining notes are on the crystal's structure and ground state.", "In a crystal of molecules, the gap in r²SCAN+rVV10 was typically 35 to 45% narrower than by G₀W₀ in our tests."], "structure": {"cell": {"a": 4.772, "b": 9.45, "c": 12.211, "alpha": 74.61, "beta": 91.13, "gamma": 77.4}, "sites": [["C", "2i", 0.0215, 0.4427, 0.3034], ["C", "2i", 0.0412, 0.5921, 0.2321], ["C", "2i", 0.1375, 0.1606, 0.3702], ["C", "2i", 0.1401, 0.3005, 0.7329], ["C", "2i", 0.175, 0.5385, 0.6204], ["C", "2i", 0.2011, 0.2997, 0.2884], ["C", "2i", 0.2223, 0.773, 0.0737], ["C", "2i", 0.2337, 0.6093, 0.1369], ["C", "2i", 0.2942, 0.374, 0.6364], ["C", "2i", 0.2929, 0.0166, 0.3481], ["C", "2i", 0.3776, 0.7861, 0.9674], ["H", "2i", 0.0007, 0.8372, 0.0477], ["H", "2i", 0.0916, 0.8376, 0.6367], ["H", "2i", 0.1664, 0.2962, 0.2005], ["H", "2i", 0.1737, 0.1797, 0.7674], ["H", "2i", 0.174, 0.5505, 0.0769], ["H", "2i", 0.1972, 0.1539, 0.4585], ["H", "2i", 0.2374, 0.626, 0.5553], ["H", "2i", 0.2548, 0.3419, 0.5584], ["H", "2i", 0.321, 0.8283, 0.1268], ["H", "2i", 0.4294, 0.3, 0.3001], ["H", "2i", 0.4564, 0.5514, 0.1698], ["H", "2i", 0.5294, 0.3418, 0.6553], ["F", "2i", 0.2055, 0.0024, 0.2468], ["F", "2i", 0.2526, 0.8945, 0.4285], ["F", "2i", 0.2597, 0.7313, 0.8906], ["F", "2i", 0.3773, 0.9309, 0.914], ["F", "2i", 0.3429, 0.2903, 0.012], ["F", "2i", 0.4181, 0.9973, 0.6512]], "relaxed_in": "r²SCAN+rVV10", "starting_structure": "a measured one from the Crystallography Open Database"}, "values": {"refractive_index_at_long_wavelengths": 1.59, "electronic_permittivity": 2.51, "refractive_index_at_589_nm": 1.6, "refractive_index_at_589_nm_by_polarisation": {"at 45° from a": 1.52, "at 33° from b": 1.61, "at 49° from a": 1.68}, "birefringence_at_long_wavelengths": 0.144, "birefringence_at_589_nm": 0.159, "abbe_number": 42, "onset_of_direct_absorption_at_1_per_μm_eV": 4.89, "onset_above_band_gap_eV": 0.14, "onset_of_direct_absorption_at_10_per_μm_eV": 4.89, "direct_absorption_at_589_nm_per_μm": 0, "efficiency_of_an_ideal_solar_cell_0.5_μm_thick_by_direct_absorption_percent": 0.0}, "ground_state": {"method": "r²SCAN+rVV10", "program": "dft", "energy_above_hull_meV_per_atom": 180, "magnetic_order": "none"}, "notes_on_the_results": {"notes": ["Every transition is moved up by 0.89 eV, which makes the least direct gap 4.89 eV, as in HSE06. The band gap in HSE06 is 4.75 eV, and without phonons nothing is absorbed between the two.", "The transition across r²SCAN+rVV10's least direct gap, at a point near k = (0.21, −0.33, 0.01), is weak: its Kane energy 2|p|²/m is 0.24 eV, as a mean over polarisations. The first transition at that point whose mean Kane energy is 1 eV or more lies 1.69 eV higher. But absorption is strong just above that gap, so the transition across the least direct gap doesn't describe the edge.", "Some polarisation reaches 1 per μm at 4.89 eV, and at 5.02 eV all of them do, a spread of 0.13 eV. The first polarisation lies at 42° from b and the last at 24° from c, 87° apart.", "Up to 12 eV, the mean ε₂, smoothed by 0.1 eV, has peaks of 1.4 at 5.0 eV, 2.7 at 6.9 eV and 0.57 at 8.7 eV.", "The remaining notes are on the crystal's structure and ground state.", "Its volume ends 7% smaller than in the measured structure from which it began. The calculation leaves out thermal and zero-point expansion."]}, "run_times": {"this_property": ["HSE06 single point with band energies (58 atoms, 12 k-points, bands at 5 k-points): 24 s on 16 vCPUs (Intel Xeon).", "r²SCAN+rVV10 single point with independent-particle optics (58 atoms, 36 k-points, 18-point k-mesh for the optics, 230 bands, k·p interpolation between the k-points): 70 s on 16 vCPUs (Intel Xeon).", "r²SCAN+rVV10 single point with independent-particle optics (58 atoms, 36 k-points, 1 k-point for the optics, 85 empty bands): 52 s on 16 vCPUs (Intel Xeon).", "Together these used 39 vCPU-minutes."]}}